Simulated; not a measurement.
{"formula": "Ca2MnPt4Si3", "space_group": "P-4m2", "property": "altermagnetism and spin splitting", "method": {"name": "r²SCAN", "program": "dft", "known_error": "Its classing of a given order agreed with a second analysis for all 137 antiferromagnets in our tests, so it is as sure as the calculated order and structure."}, "notes": ["In the calculated order, spins are opposed in all of the Mn–Mn pairs at 4.21 Å and in none at 5.95 Å. The real crystal's pattern can be another.", "The values leave out spin–orbit coupling.", "The remaining notes are on the crystal's structure and ground state.", "r²SCAN can give a metal moments that are too large, or that the real one lacks, and can choose the wrong order."], "structure": {"cell": {"a": 4.209, "c": 10.006}, "sites": [["Ca", "2g", 0, 0.5, 0.2509], ["Mn", "1a", 0, 0, 0], ["Pt", "1c", 0.5, 0.5, 0.5], ["Pt", "1d", 0, 0, 0.5], ["Pt", "2g", 0, 0.5, 0.8633], ["Si", "1b", 0.5, 0.5, 0], ["Si", "2g", 0, 0.5, 0.628]], "relaxed_in": "r²SCAN", "starting_structure": "a calculated one from the Alexandria database"}, "values": {"is_altermagnet": false, "largest_spin_moment_within_a_sphere_μB": 3.81}, "ground_state": {"method": "r²SCAN", "program": "dft", "energy_above_hull_meV_per_atom": 1, "magnetic_order": "antiferromagnetic"}, "notes_on_the_results": {"notes": ["It isn't an altermagnet, since a translation takes one spin's atoms to the other's, which makes the two spins' bands the same at every k-point. None of the orders that were searched is one."]}}